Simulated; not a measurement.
{"formula": "Y3ZrZn4", "space_group": "P4/mmm", "property": "surface energy and work function", "of": {"face": "(2 0 1)", "terminations": ["Y, with Y at 0.45 Å, Zr at 0.87 Å and Y at 1.29 Å beneath it as cut", "Zn, with Zn at 0.37 Å, Zn at 0.83 Å and Zn at 1.29 Å beneath it as cut"]}, "method": {"name": "r²SCAN on a slab", "program": "dft", "known_error": "In our r²SCAN tests on four faces of Fe and Ni, work functions were 0.25 to 1.0 eV too low, and Fe's mean surface energy matched measurement; other magnets' are untested."}, "notes": ["The slab was started in the crystal's magnetic order, and no other was tried at the face.", "The surface stress is rough: in our test on one face of a metal, it went from 0.8 to 1.9 N/m with the mesh and the thickness.", "The cut isn't flat, but goes round some atoms.", "The cut breaks 24.4 Y–Zn (3.07 to 3.10 Å), 8.1 Zr–Zn (2.90 Å), 7.1 Y–Y (3.52 to 3.61 Å) and 2.0 Zr–Zr (3.52 Å) bonds per nm², for the two new faces together.", "The slab's two sides differ, so its energy and stress are their means, and any pair of numbers is in the order of the terminations.", "The slab is bare and stoichiometric. A learned potential (PET-OMat) chose its cut and starting positions, from which r²SCAN relaxed it, with its middle held. A reconstruction may have been missed, and no other thickness was tried."], "caution": "Some of these results are doubtful; see the notes after them.", "values": {"mean_surface_energy_J_per_m2": 1.5, "work_function_eV": [3.34, 4.02], "mean_tensile_surface_stress_averaged_over_directions_N_per_m": 0.9, "outer_atoms_move_out_from_slab_middle_A": [{"Y": -0.1}, {"Zn": -0.21}]}, "structure": {"cell": {"a": 3.515, "c": 13.907}, "sites": [["Y", "1a", 0, 0, 0], ["Y", "2g", 0, 0, 0.2598], ["Zr", "1b", 0, 0, 0.5], ["Zn", "2h", 0.5, 0.5, 0.13], ["Zn", "2h", 0.5, 0.5, 0.3925]], "relaxed_in": "r²SCAN", "starting_structure": "a calculated one from the Alexandria database", "slab": {"atoms": 96, "thickness_A": 10.5, "surface_cell": {"a": 7.03, "b": 28.04, "gamma": 90.0}}}, "ground_state": {"method": "r²SCAN", "program": "dft", "energy_above_hull_meV_per_atom": 21, "magnetic_order": "antiferromagnetic"}, "notes_on_the_results": {"notes": ["The final run, on a finer mesh than the relaxation's, leaves forces of up to 0.20 eV/Å, so the moves are rough.", "Another cut of this face gives 1.49 J/m², as the mean of its two sides.", "Another cut of this face gives 1.47 J/m².", "The remaining notes are on the crystal's structure and ground state.", "DFT often gives a metal weak moments that the real one lacks, so this one's may not be real."]}, "run_times": {"this_property": ["The learned potential PET-OMat, first guess at the structure, which DFT may not use (32 atoms): 8 s on 4 vCPUs (AMD EPYC).", "The learned potential PET-OMat, screening and relaxations of candidate slabs, 4 runs: from 10 s (at most 120 atoms) to 2.2 min (at most 96 atoms, 3 faces) on 16 vCPUs (AMD EPYC), summing to 4.9 min.", "r²SCAN relaxation in a fixed cell, 2 runs (32 atoms, 64 k-points, spin-polarised, cell with vacuum): 72 s (3 steps) and 3.4 min (4 steps) on 16 vCPUs.", "r²SCAN relaxation in a fixed cell, 4 runs (96 atoms, 12 k-points, spin-polarised, cell with vacuum): from 41 min to 2.1 h (both of those: 13 steps) on 32 vCPUs (Intel Xeon), summing to 5.1 h.", "r²SCAN single point, 6 runs (spin-polarised): from 37 s (32 atoms, 121 k-points, cell with vacuum) to 22 min (96 atoms, 16 k-points, cell with vacuum) on 16 vCPUs, summing to 44 min.", "r²SCAN single point, 3 runs (96 atoms, 16 k-points, spin-polarised, cell with vacuum): 33 to 48 min each on 32 vCPUs (Intel Xeon), summing to 1.9 h.", "r²SCAN relaxation in a fixed cell, with its SCF unconverged, 2 runs (96 atoms, 12 k-points, spin-polarised, cell with vacuum): 2.6 h and 14 h (3 steps) on 32 vCPUs (Intel Xeon).", "r²SCAN relaxation in a fixed cell, out of memory (96 atoms, 12 k-points, spin-polarised, cell with vacuum): 6 s on 32 vCPUs (Intel Xeon).", "Together these used 779 vCPU-hours.", "These runs were for 7 cuts of its faces together."]}}